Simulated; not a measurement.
{"formula": "CsBe2UF8", "space_group": "R32", "property": "magnetic ground state among collinear orders", "method": {"name": "r²SCAN+U (U = 1 eV on uranium)", "program": "dft", "known_error": "On oxides and halides of Ce and uranium we have tested it on only two measured magnets, which are too few to give its error."}, "notes": ["The moments are spins alone, and a site's is that within a sphere whose radius is about 0.4 of its atom's shortest bond.", "The values with spin–orbit coupling rest on a further run, with no atom moved and the spins started along c. All the others leave it out. A small change in an actinide's spin doesn't show that the coupling matters little.", "The moments on uranium are the spins alone, without the orbital moment, which opposes the spin and is usually as large or larger. The real moments on uranium, and their order, may be quite different, or they may vanish.", "In our tests on UO₂, CeO₂ and CeF₃, the gap in r²SCAN+U was about 1 to 3 eV too narrow (against the measured gaps in Chen and Kaltsoyannis, J. Phys. Chem. C 126, 11426, 2022; Lukens et al., Chemical Science, 2023; and Itoh et al., Journal of Luminescence, 2009).", "With spin–orbit coupling a gap in r²SCAN+U is usually too narrow, so it needn't be nearer the real one than the gap without."], "caution": "Some of these results are doubtful; see the notes after them.", "structure": {"cell": {"a": 5.149, "c": 26.225}, "sites": [["Cs", "3a", 0, 0, 0], ["Be", "6c", 0, 0, 0.2444], ["U", "3b", 0, 0, 0.5], ["F", "6c", 0, 0, 0.3008], ["F", "18f", 0.0005, 0.2819, 0.2209]], "relaxed_in": "r²SCAN+U (U = 1 eV on uranium)", "starting_structure": "a calculated one from the Alexandria database"}, "values": {"magnetic_order": "ferromagnetic", "kind_of_order_is_decided_in_this_method": false, "net_moment_μB_per_formula_unit": 3.0, "magnetisation_T": 0.17, "site_moments_μB": {"U": 2.48}, "with_spin_orbit": {"sizes_of_spin_moments_μB": {"U": 2.38}, "net_spin_moment_μB_per_formula_unit": 2.9}, "without_it_on_the_same_k_points": {"sizes_of_spin_moments_μB": {"U": 2.48}, "net_spin_moment_μB_per_formula_unit": 3.0}, "list_of_orders": [{"order": "parallel spins", "energy_meV_per_magnetic_atom": 0}, {"order": "spins opposed in 2/3 of the U–U pairs at 5.15 Å and 1/3 at 9.23 Å", "energy_meV_per_magnetic_atom": 0.1}, {"order": "spins opposed in none of the U–U pairs at 5.15 Å and all at 9.23 Å", "energy_meV_per_magnetic_atom": 0.1}, {"order": "spins opposed in 2/3 of the U–U pairs at 5.15 Å and 2/3 at 9.23 Å", "energy_meV_per_magnetic_atom": 0.1}]}, "ground_state": {"method": "r²SCAN+U", "program": "dft", "energy_above_hull_meV_per_atom": 73}, "notes_on_the_results": {"notes": ["By their coarse meshes of k-points, the list's energies can be several meV off.", "The lowest orders that were compared lie within 1 meV per magnetic atom of each other, so in this method the crystal would order only below about 10 K, if at all, unless other pairs of spins couple more strongly.", "The magnetic order is undecided, since the lowest states are too close to rank with confidence. One of them has opposed spins and no net moment, and the values are for another.", "This is the lowest state found from five collinear starts. The list's distances and energies, per U, are from rougher runs with fewer k-points, on the structure relaxed from parallel spins. With the full k-points, and relaxed only where that promised a gain, the best other state lies 0.1 meV per U higher. The gap depends on the order: in r²SCAN+U and on the same k-points, another state, with opposed spins and no net moment, has a gap that is 0.07 eV wider. The list leaves out the state without moments, which lies at +2754.", "The electrons with a U may settle in several states, and this is the lowest that a search found in this cell."]}}